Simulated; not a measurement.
{"formula": "LaPO4", "space_group": "P2_1/c", "property": "relaxed structure and ground state", "method": {"name": "r²SCANh", "program": "dft", "in_general": "The crystal is relaxed with density functional theory in a plane-wave PAW code, using r²SCANh, a hybrid of r²SCAN with a tenth of exact exchange, with spin. DFT starts from a learned potential's guess (PET-MAD or PET-OMat) where that lies near the starting structure, and from the starting structure too where the guess goes far. A few collinear magnetic orders are tried wherever a moment survives, and the relaxation keeps the starting symmetry unless such an order lowers it. All this is at 0 K, for perfectly ordered crystals, without zero-point energy, spin–orbit coupling, a Hubbard U or long-range dispersion forces. Here r²SCAN relaxes each crystal first and searches its magnetic orders. r²SCANh then relaxes it again on a coarser k-mesh, and its energy is corrected to the usual mesh by the change that r²SCAN shows between the two. That leaves an error of about 2 meV per atom in an insulator, and up to 20 in a metal. Where both functionals give a crystal no moments and a gap of over 0.15 eV, and r²SCAN shows that the coarser mesh displaces its structure, that is corrected in the same way."}, "values": {"volume_Å3_per_atom": 12.79, "density_g_per_cm3": 5.06, "formation_energy_eV_per_atom": -3.34, "band_gap_eV": 6.86, "least_direct_gap_eV": 6.89, "magnetic_order": "none"}, "structure": {"cell": {"a": 6.502, "b": 7.085, "c": 8.285, "beta": 126.44}, "sites": [["La", "4e", 0.1821, 0.1599, 0.2827], ["P", "4e", 0.3075, 0.6637, 0.1953], ["O", "4e", 0.1171, 0.6697, 0.6195], ["O", "4e", 0.1957, 0.5078, 0.2505], ["O", "4e", 0.3287, 0.6074, 0.0266], ["O", "4e", 0.4194, 0.2149, 0.1294]], "relaxed_in": "r²SCANh", "starting_structure": "a measured one from the Crystallography Open Database", "before_relaxation": {"space_group": "P2_1/c", "cell": {"a": 6.503, "b": 7.071, "c": 8.28, "beta": 126.59}, "sites": [["La", "4e", 0.1809, 0.1603, 0.2815], ["P", "4e", 0.3074, 0.6639, 0.1953], ["O", "4e", 0.1165, 0.6685, 0.6201], ["O", "4e", 0.1974, 0.5077, 0.2497], ["O", "4e", 0.327, 0.6071, 0.0252], ["O", "4e", 0.4176, 0.2168, 0.1277]]}}, "measured": ["Measured at an unlisted temperature: a = 6.503 Å, b = 7.071 Å, c = 8.280 Å and β = 126.59° (Ni et al., American Mineralogist 80, 21, 1995; COD 9001647). The relaxed volume is 0.4% larger. In the measured cell, the relaxed fractional coordinates put every atom within 0.02 Å of its measured place."], "notes_on_the_results": {"notes": ["Relaxed LaPO₄: space group P2_1/c, 24 atoms in the primitive cell, 12.79 Å³ per atom, 5.06 g/cm³", "Neighbours: La has 9 O at 2.48 to 2.79 Å [1 more O at 3.19 Å]. P has 4 O (2 at 1.53, 1 at 1.54 and 1 at 1.55 Å). O1 has 1 P at 1.55 Å and 3 La (1 at 2.60, 1 at 2.68 and 1 at 2.79 Å). O2 has 1 P at 1.53 Å and 2 La at 2.49 and 2.54 Å. O3 has 1 P at 1.54 Å and 2 La at 2.51 and 2.60 Å. O4 has 1 P at 1.53 Å and 2 La at 2.48 and 2.54 Å.", "Formation energy: −3.340 eV per atom, from double hcp La (space group P6_3/mmc), black P (space group Cmce; measured enthalpies start from red P or else from white P, which lies higher) and O₂ molecules.", "Magnetism: no moments.", "r²SCAN had relaxed the crystal to 12.86 Å³ per atom.", "Band gap (r²SCANh): 6.86 eV, indirect, from the zone-boundary point k = (0.5, 0, 0) to a point near k = (0.33, 0.33, −0.33). The least direct gap is 6.89 eV, at the zone-boundary point k = (0.5, 0, 0). On this structure r²SCAN's gap is 5.39 eV, from the zone-boundary point k = (0.5, 0, 0) to a point near k = (0.31, 0, −0.37), and its least direct gap is 5.41 eV. Here k is in the reciprocal axes of the conventional cell."]}, "run_times": {"this_calculation": ["r²SCAN single point, 3 runs (24 atoms): from 10 s (126 k-points) to 12 s (36 k-points, spin-polarised) on 16 vCPUs, summing to 32 s.", "r²SCAN single point (24 atoms, 12 k-points): 6 s on 4 vCPUs (Intel Xeon).", "r²SCAN relaxation (24 atoms, 36 k-points, 6 steps): 25 s on 16 vCPUs (Intel Xeon).", "r²SCANh relaxation (24 atoms, 12 k-points, 5 steps): 5.4 min on 16 vCPUs (Intel Xeon).", "r²SCAN single point with band energies, 2 runs (24 atoms, 36 k-points): 11 s (bands at 32 k-points) and 19 s (bands at 90 k-points) on 16 vCPUs (Intel Xeon).", "r²SCANh single point with band energies (24 atoms, 3×3×3 k-mesh, bands at 2 k-points): 71 s on 16 vCPUs (AMD EPYC).", "Together these used 2.1 vCPU-hours."]}}